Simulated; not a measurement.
{"formula": "Ce3Ga3Ge2O10S3", "space_group": "P-62c", "property": "cell", "units": {"volume": "Å³ per atom", "a": "Å", "c": "Å"}, "notes": ["A calculated cell leaves out zero-point and thermal expansion, unless its method names them.", "The starting structure is from Yan et al., Dalton Transactions, 2025, doi:10.1039/d5dt01100k.", "Each ground state has the lowest of a few collinear magnetic orders, which needn't be the real crystal's.", "A method without structure_from relaxed the crystal itself. Its time sums all of its runs on this crystal, with any search of magnetic orders. A method with structure_from starts from that ground state, whose runs its time leaves out, and so does one with relaxed_again_from, which then relaxes the crystal by its own method. Runs on elements and free atoms, which many crystals share, are mostly left out too. Machines differ, so like runs' times can differ severalfold. K-points are counted before symmetry."], "notes_on_several_methods": [{"methods": ["LDA", "AM05", "PBE in VASP 6.6.1", "PBEsol", "BEEF-vdW", "optB86b-vdW", "optB88-vdW", "PBE+D3", "rev-vdW-DF2", "rVV10", "vdW-DF-cx", "vdW-DF2", "vdW-DF3-opt2"], "note": "The ground state's runs didn't search the filling of the open d or f shell, so a state of lower energy, perhaps with a gap, may have been missed."}], "calculated": {"the local density approximation": [{"method": "LDA", "program": "our DFT code", "values": {"volume": 14.81, "a": 9.951, "c": 7.253}, "magnetic_order": "ferromagnetic", "vCPU_hours": 99, "longest_run": "Our DFT code, LDA single point, with its SCF unconverged (84 atoms, 126 k-points, spin-polarised): 2.7 h on 16 vCPUs (Intel Xeon)"}], "GGAs": [{"method": "AM05", "program": "VASP 6.6.1", "values": {"volume": 15.44, "a": 10.099, "c": 7.343}, "magnetic_order": "ferromagnetic, undecided"}, {"method": "BLYP", "program": "our DFT code", "values": {"volume": 16.74, "a": 10.366, "c": 7.555}, "magnetic_order": "ferromagnetic, undecided", "vCPU_hours": 682, "longest_run": "Our DFT code, BLYP relaxation (84 atoms, 100 k-points, spin-polarised, 6 steps): 5.5 h on 32 vCPUs (Intel Xeon)"}, {"method": "PBE", "program": "VASP 6.6.1", "values": {"volume": 16.03, "a": 10.224, "c": 7.437}, "magnetic_order": "ferromagnetic, undecided"}, {"method": "PBE", "program": "Our DFT code and perhaps", "values": {"volume": 16.06, "a": 10.218, "c": 7.457}, "magnetic_order": "ferromagnetic, undecided", "vCPU_hours": 750, "longest_run": "Our DFT code, PBE relaxation, unfinished (84 atoms, 100 k-points, spin-polarised): 20 h on 16 vCPUs (AMD EPYC)"}, {"method": "PBEsol", "program": "our DFT code", "values": {"volume": 15.3, "a": 10.063, "c": 7.328}, "magnetic_order": "ferromagnetic, undecided", "vCPU_hours": 170, "longest_run": "Our DFT code, PBEsol single point, with its SCF unconverged (84 atoms, 126 k-points, spin-polarised): 4.9 h on 16 vCPUs (AMD EPYC)"}, {"method": "PBEsol", "program": "VASP 6.6.1", "values": {"volume": 15.3, "a": 10.063, "c": 7.329}, "magnetic_order": "ferromagnetic, undecided"}, {"method": "revPBE", "program": "our DFT code", "values": {"volume": 16.53}, "magnetic_order": "ferromagnetic, undecided", "vCPU_hours": 273, "longest_run": "Our DFT code, revPBE single point (84 atoms, 32 k-points, spin-polarised, light settings): 2.2 h on 32 vCPUs (Intel Xeon)"}, {"method": "RPBE", "program": "our DFT code", "values": {"volume": 16.63, "a": 10.349, "c": 7.531}, "magnetic_order": "ferrimagnetic", "vCPU_hours": 598, "longest_run": "Our DFT code, RPBE relaxation (84 atoms, 100 k-points, spin-polarised, 10 steps): 6.3 h on 32 vCPUs (AMD EPYC)"}], "GGAs with dispersion forces": [{"method": "BEEF-vdW", "program": "VASP 6.6.1", "values": {"volume": 16.25, "a": 10.267, "c": 7.476}, "magnetic_order": "ferromagnetic, undecided"}, {"method": "optB86b-vdW", "program": "VASP 6.6.1", "values": {"volume": 15.58, "a": 10.119, "c": 7.378}, "magnetic_order": "ferromagnetic, undecided"}, {"method": "optB88-vdW", "program": "VASP 6.6.1", "values": {"volume": 15.8, "a": 10.167, "c": 7.413}, "magnetic_order": "ferromagnetic, undecided"}, {"method": "PBE+D3", "program": "our DFT code", "values": {"volume": 15.66}, "magnetic_order": "ferrimagnetic, undecided", "vCPU_hours": 777, "longest_run": "Our DFT code, PBE+D3 relaxation (84 atoms, 3×3×3 k-mesh, spin-polarised, 16 steps): 8.4 h on 32 vCPUs (Intel Xeon)"}, {"method": "rev-vdW-DF2", "program": "VASP 6.6.1", "values": {"volume": 15.64, "a": 10.133, "c": 7.386}, "magnetic_order": "ferromagnetic, undecided"}, {"method": "revPBE+D3", "program": "our DFT code", "values": {"volume": 15.64}, "magnetic_order": "ferrimagnetic", "vCPU_hours": 608, "longest_run": "Our DFT code, revPBE+D3 relaxation (84 atoms, 3×3×3 k-mesh, spin-polarised, 21 steps): 5.7 h on 32 vCPUs (AMD EPYC)"}, {"method": "rVV10", "program": "VASP 6.6.1", "values": {"volume": 16.09, "a": 10.229, "c": 7.457}, "magnetic_order": "ferromagnetic, undecided"}, {"method": "vdW-DF-cx", "program": "VASP 6.6.1", "values": {"volume": 15.39, "a": 10.078, "c": 7.348}, "magnetic_order": "ferromagnetic, undecided"}, {"method": "vdW-DF2", "program": "VASP 6.6.1", "values": {"volume": 16.96, "a": 10.417, "c": 7.582}, "magnetic_order": "ferromagnetic, undecided"}, {"method": "vdW-DF3-opt2", "program": "VASP 6.6.1", "values": {"volume": 15.55, "a": 10.113, "c": 7.375}, "magnetic_order": "ferromagnetic, undecided"}], "meta-GGAs": [{"method": "LAK", "program": "VASP 6.6.1", "values": {"volume": 16.13, "a": 10.221, "c": 7.489}, "magnetic_order": "ferromagnetic, undecided"}, {"method": "r²SCAN", "program": "our DFT code", "values": {"volume": 15.65}, "magnetic_order": "ferromagnetic, undecided", "vCPU_hours": 619, "longest_run": "Our DFT code, r²SCAN relaxation (84 atoms, 3×3×3 k-mesh, spin-polarised, 21 steps): 5.8 h on 32 vCPUs (AMD EPYC)"}, {"method": "r²SCAN", "program": "VASP 6.6.1", "values": {"volume": 15.68, "a": 10.14, "c": 7.394}, "magnetic_order": "ferromagnetic, undecided"}, {"method": "r²SCAN+D3", "program": "our DFT code", "values": {"volume": 15.46}, "magnetic_order": "ferromagnetic, undecided", "vCPU_hours": 739, "longest_run": "Our DFT code, r²SCAN+D3 single point (84 atoms, 32 k-points, spin-polarised, light settings): 3.5 h on 32 vCPUs (Intel Xeon)"}, {"method": "r²SCAN+D4", "program": "our DFT code", "values": {"volume": 15.49}, "magnetic_order": "ferrimagnetic, undecided", "vCPU_hours": 365, "longest_run": "Our DFT code, r²SCAN+D4 relaxation (84 atoms, 3×3×3 k-mesh, spin-polarised, 16 steps): 4.0 h on 32 vCPUs (AMD EPYC)"}, {"method": "r²SCAN+rVV10", "program": "our DFT code", "values": {"volume": 15.43}, "magnetic_order": "ferrimagnetic, undecided", "vCPU_hours": 523, "longest_run": "Our DFT code, r²SCAN+rVV10 relaxation (84 atoms, 3×3×3 k-mesh, spin-polarised, 15 steps): 4.3 h on 32 vCPUs (AMD EPYC)"}, {"method": "SCAN", "program": "VASP 6.6.1", "values": {"volume": 15.56, "a": 10.113, "c": 7.377}, "magnetic_order": "antiferromagnetic"}], "hybrid functionals": [{"method": "B3LYP", "program": "our DFT code", "values": {"volume": 16.27}, "magnetic_order": "ferromagnetic, undecided", "vCPU_hours": 343, "longest_run": "Our DFT code, B3LYP relaxation (42 atoms, 2×2×2 k-mesh, spin-polarised, 12 steps): 4.5 h on 32 vCPUs (Intel Xeon)"}, {"method": "HSE06", "program": "our DFT code", "values": {"volume": 15.69}, "magnetic_order": "ferromagnetic, undecided", "vCPU_hours": 199, "longest_run": "Our DFT code, HSE06 relaxation (42 atoms, 2×2×2 k-mesh, spin-polarised, 12 steps): 2.2 h on 32 vCPUs (AMD EPYC)"}, {"method": "HSE06+D3", "program": "our DFT code", "values": {"volume": 15.2}, "magnetic_order": "ferrimagnetic, undecided", "vCPU_hours": 310, "longest_run": "Our DFT code, HSE06+D3 relaxation (42 atoms, 12 k-points, spin-polarised, 10 steps): 2.4 h on 32 vCPUs (AMD EPYC)"}, {"method": "HSEsol", "program": "our DFT code", "values": {"volume": 15.22}, "magnetic_order": "ferromagnetic, undecided", "vCPU_hours": 179, "longest_run": "Our DFT code, HSEsol relaxation (42 atoms, 2×2×2 k-mesh, spin-polarised, 11 steps): 1.7 h on 32 vCPUs (AMD EPYC)"}, {"method": "PBE0", "program": "our DFT code", "values": {"volume": 15.67}, "magnetic_order": "ferromagnetic, undecided", "vCPU_hours": 208, "longest_run": "Our DFT code, PBE0 relaxation (42 atoms, 2×2×2 k-mesh, spin-polarised, 10 steps): 1.9 h on 32 vCPUs (AMD EPYC)"}, {"method": "r²SCAN0", "program": "our DFT code", "values": {"volume": 15.46}, "magnetic_order": "ferromagnetic, undecided", "vCPU_hours": 260, "longest_run": "Our DFT code, r²SCAN0 relaxation (42 atoms, 2×2×2 k-mesh, spin-polarised, 12 steps): 3.4 h on 32 vCPUs (Intel Xeon)"}, {"method": "r²SCANh", "program": "our DFT code", "values": {"volume": 15.57}, "magnetic_order": "ferromagnetic, undecided", "vCPU_hours": 161, "longest_run": "Our DFT code, r²SCANh relaxation (42 atoms, 2×2×2 k-mesh, spin-polarised, 10 steps): 76 min on 32 vCPUs (AMD EPYC)"}]}, "without_a_value": [{"methods": ["r²SCAN in ABINIT"], "why": "Our set-up doesn't run it."}, {"methods": ["revTPSS in VASP", "MS2 in VASP"], "why": "It gave no result. It was stopped before it finished."}, {"methods": ["r²SCAN-L in VASP"], "why": "Our set-up doesn't run it."}, {"methods": ["OFR2 in VASP"], "why": "Our set-up doesn't run it."}], "notes_on_the_results": {"notes": ["The starting structure is a measured one, from a paper's table, with 42 atoms in the primitive cell."], "notes_on_several_methods": [{"methods": ["revPBE", "B3LYP", "HSE06", "HSE06+D3", "HSEsol", "PBE0", "r²SCAN0", "r²SCANh"], "note": "Its relaxed structure has space group Ama2, to within 0.1 Å."}, {"methods": ["RPBE", "PBE+D3", "revPBE+D3", "r²SCAN+rVV10", "HSE06+D3"], "note": "Its ground state is ferrimagnetic by opposed spins, unequal in size or number, on sites that are all alike in the starting structure."}, {"methods": ["PBE+D3", "revPBE+D3", "r²SCAN in our DFT code", "r²SCAN+D3", "r²SCAN+D4", "r²SCAN+rVV10"], "note": "Its relaxed structure has space group C2."}]}}